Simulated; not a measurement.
{"series": "A film of a polar (Pca2₁) fluorite-type crystal (001), 8 cation planes thick, at the polar bulk's lattice, between B-ended TiB₂(0001) electrodes", "what_changes": "the film", "about": "These values are gathered from the members' own records, and the series may have further members that aren't given here. A pair of members is compared in the methods that have both. The methods disagree on it if two put it in opposite orders, each by more than any stated margin, and it's otherwise too close to tell if one is within that margin. Signs are counted likewise. A percentage is null where the mean size is within the margin. Agreement between methods doesn't show that they're right.", "quantities": [{"quantity": "the electron barrier at the top electrode, with the polarisation pointing towards it, with HSE06's band edges, in eV", "methods_and_checks": ["Each is a shorted, periodic stack at 0 K, relaxed in r²SCAN+rVV10 in VASP from one domain, with interfaces that the learned potential PET-MAD proposed. The other methods are single points on that structure. The electrodes are strained onto the film, by amounts and in cells that can differ between members. An alloy is one ordered arrangement. A stack with an electrode of pure Fe, Co or Ni has collinear spin, and any other has no spin, even if it's magnetic. A barrier is the distance from the Fermi level to the film's band edge, extrapolated to its outermost cations along the straight line of the electrostatic potential at its middle's atoms, whose slope is the field. In a polar (001) fluorite that line is fitted with a tail from each face, which falls to 31% a plane, so its field is the one that the middle would have without the faces' distortions. The values with HSE06's edges are r²SCAN+rVV10's, moved by HSE06's shift of the edge in the film's bulk, so for one bulk their changes are r²SCAN+rVV10's own. These ideal interfaces miss our marks against measured ones, which are rough, oxidised and full of defects. Our 52 barriers with HSE06's edges are a mean of 0.6 eV (28%) off, counting three that we couldn't calculate as wholly wrong, and their changes between electrodes 0.47 eV (94%), with 71% of signs right. In GaN the Fermi level always came out too near the valence band, by up to 1.2 eV. In our own tests, HSE06 in the whole stack differed from its edges alone by a mean of 0.15 eV, and by up to 0.7 (25%). An electrode twice as thick moved two stacks' barriers by up to 0.07 eV (3%), and Quantum ESPRESSO matched VASP's PBEsol barriers to a mean of 0.01 eV (under 1%). Faces of nearly the same energy can have very different barriers, and the search can miss a lower one. Between HfO₂, Hf₀.₅Zr₀.₅O₂ and ZrO₂ on one electrode, beyond the usual shift between those films, 30% of the barriers differed by over 0.25 eV (14% of their mean), and the worst by 2.5 eV, which can reverse the change on switching. So such a difference may come from the face that was found, and not from the film or electrode."], "members": [{"member": "HfO₂", "note": "Its cell has 79 Å², with an electrode strained by up to 1%. The film is reconstructed at the face that the polarisation points towards, which can move a barrier by several tenths of an eV.", "HSE06's edges on r²SCAN+rVV10's line-up": 3.63}, {"member": "Hf₀.₅Zr₀.₅O₂", "note": "Its cell has 79 Å², with an electrode strained by up to 0%. The film is reconstructed at the face that the polarisation points towards, which can move a barrier by several tenths of an eV.", "HSE06's edges on r²SCAN+rVV10's line-up": 3.43}, {"member": "ZrO₂", "note": "Its cell has 80 Å², with an electrode strained by up to 1%. The film is reconstructed at the face that the polarisation points towards, which can move a barrier by several tenths of an eV.", "HSE06's edges on r²SCAN+rVV10's line-up": 2.64}]}, {"quantity": "the electron barrier at the top electrode, with the polarisation pointing towards it, in eV", "methods_and_checks": ["Each is a shorted, periodic stack at 0 K, relaxed in r²SCAN+rVV10 in VASP from one domain, with interfaces that the learned potential PET-MAD proposed. The other methods are single points on that structure. The electrodes are strained onto the film, by amounts and in cells that can differ between members. An alloy is one ordered arrangement. A stack with an electrode of pure Fe, Co or Ni has collinear spin, and any other has no spin, even if it's magnetic. A barrier is the distance from the Fermi level to the film's band edge, extrapolated to its outermost cations along the straight line of the electrostatic potential at its middle's atoms, whose slope is the field. In a polar (001) fluorite that line is fitted with a tail from each face, which falls to 31% a plane, so its field is the one that the middle would have without the faces' distortions. These ideal interfaces miss our marks against measured ones, which are rough, oxidised and full of defects. Our 52 barriers with HSE06's edges are a mean of 0.6 eV (28%) off, counting three that we couldn't calculate as wholly wrong, and their changes between electrodes 0.47 eV (94%), with 71% of signs right. In GaN the Fermi level always came out too near the valence band, by up to 1.2 eV. In our own tests, HSE06 in the whole stack differed from its edges alone by a mean of 0.15 eV, and by up to 0.7 (25%). An electrode twice as thick moved two stacks' barriers by up to 0.07 eV (3%), and Quantum ESPRESSO matched VASP's PBEsol barriers to a mean of 0.01 eV (under 1%). Faces of nearly the same energy can have very different barriers, and the search can miss a lower one. Between HfO₂, Hf₀.₅Zr₀.₅O₂ and ZrO₂ on one electrode, beyond the usual shift between those films, 30% of the barriers differed by over 0.25 eV (14% of their mean), and the worst by 2.5 eV, which can reverse the change on switching. So such a difference may come from the face that was found, and not from the film or electrode."], "members": [{"member": "HfO₂", "note": "Its cell has 79 Å², with an electrode strained by up to 1%. The film is reconstructed at the face that the polarisation points towards, which can move a barrier by several tenths of an eV.", "r²SCAN+rVV10": 3.21, "PBEsol": 2.89, "LDA": 2.79, "RPBE": 3.05, "TASK": 3.8}, {"member": "Hf₀.₅Zr₀.₅O₂", "note": "Its cell has 79 Å², with an electrode strained by up to 0%. The film is reconstructed at the face that the polarisation points towards, which can move a barrier by several tenths of an eV.", "r²SCAN+rVV10": 3.01, "PBEsol": 2.7, "LDA": 2.64, "RPBE": 2.79, "TASK": 3.47}, {"member": "ZrO₂", "note": "Its cell has 80 Å², with an electrode strained by up to 1%. The film is reconstructed at the face that the polarisation points towards, which can move a barrier by several tenths of an eV.", "r²SCAN+rVV10": 2.23, "PBEsol": 1.96, "LDA": 1.91, "RPBE": 2.03, "TASK": 2.62}], "agreement": {"margin": 0.05, "all methods": {"on_each_member's_sign": {"agree": 3, "disagree": 0}, "on_each_pair's_order": {"agree": 3, "disagree": 0}}, "PBEsol against r²SCAN+rVV10": {"on_each_member's_sign": {"agree": 3, "disagree": 0}, "on_each_pair's_order": {"agree": 3, "disagree": 0}, "mean_difference": -0.3, "mean_absolute_difference_as_percent_of_the_mean_size": 10.7, "mean_absolute_difference_in_changes_between_members_as_percent_of_their_mean_size": 5.1}, "LDA against r²SCAN+rVV10": {"on_each_member's_sign": {"agree": 3, "disagree": 0}, "on_each_pair's_order": {"agree": 3, "disagree": 0}, "mean_difference": -0.37, "mean_absolute_difference_as_percent_of_the_mean_size": 13.1, "mean_absolute_difference_in_changes_between_members_as_percent_of_their_mean_size": 10.2}, "RPBE against r²SCAN+rVV10": {"on_each_member's_sign": {"agree": 3, "disagree": 0}, "on_each_pair's_order": {"agree": 3, "disagree": 0}, "mean_difference": -0.193, "mean_absolute_difference_as_percent_of_the_mean_size": 6.9, "mean_absolute_difference_in_changes_between_members_as_percent_of_their_mean_size": 6.1}, "TASK against r²SCAN+rVV10": {"on_each_member's_sign": {"agree": 3, "disagree": 0}, "on_each_pair's_order": {"agree": 3, "disagree": 0}, "mean_difference": 0.48, "mean_absolute_difference_as_percent_of_the_mean_size": 17.0, "mean_absolute_difference_in_changes_between_members_as_percent_of_their_mean_size": 20.4}}}, {"quantity": "the electron barrier at the top electrode, with the polarisation pointing away from it, with HSE06's band edges, in eV"}, {"quantity": "the electron barrier at the top electrode, with the polarisation pointing away from it, in eV"}, {"quantity": "the upward polarisation in the film's middle, as a share of the bulk's at the same strain, after relaxing from the upward state", "methods_and_checks": ["Each is a shorted, periodic stack at 0 K, relaxed in r²SCAN+rVV10 in VASP from one domain, with interfaces that the learned potential PET-MAD proposed. The other methods are single points on that structure. The electrodes are strained onto the film, by amounts and in cells that can differ between members. An alloy is one ordered arrangement. A stack with an electrode of pure Fe, Co or Ni has collinear spin, and any other has no spin, even if it's magnetic. The barriers' changes on switching also miss our mark. Eight are a mean of 0.7 eV (130%) from measured ones, which is worse than guessing no change. SrRuO₃'s screening length on BaTiO₃ is 2.1 and 3.4 times two measured ones. An electrode twice as thick moved two stacks' changes by 0.05 eV (14 and 10%). Faces of nearly the same energy can have very different barriers, and the search can miss a lower one. Between HfO₂, Hf₀.₅Zr₀.₅O₂ and ZrO₂ on one electrode, beyond the usual shift between those films, 30% of the barriers differed by over 0.25 eV (14% of their mean), and the worst by 2.5 eV, which can reverse the change on switching. So such a difference may come from the face that was found, and not from the film or electrode."], "members": [{"member": "HfO₂", "note": "Its cell has 79 Å², with an electrode strained by up to 1%. The film is reconstructed at the face that the polarisation points towards, which can move a barrier by several tenths of an eV.", "r²SCAN+rVV10": 1.16}, {"member": "Hf₀.₅Zr₀.₅O₂", "note": "Its cell has 79 Å², with an electrode strained by up to 0%. The film is reconstructed at the face that the polarisation points towards, which can move a barrier by several tenths of an eV.", "r²SCAN+rVV10": 1.2}, {"member": "ZrO₂", "note": "Its cell has 80 Å², with an electrode strained by up to 1%. The film is reconstructed at the face that the polarisation points towards, which can move a barrier by several tenths of an eV.", "r²SCAN+rVV10": 1.16}]}, {"quantity": "the top electrode's electron barrier with the polarisation pointing away from it, less that with it pointing towards it, in eV"}, {"quantity": "the top electrode's effective screening length, in Å"}, {"quantity": "the field along the polarisation, in MV/cm"}]}